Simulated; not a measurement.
{"formula": "BaV3O8", "space_group": "P2_1/m", "property": "surface energy and band edges", "of": {"face": "(0 0 1)", "termination": "O, with Ba at 0.64 Å beneath it as cut"}, "method": {"name": "r²SCAN+U (U = 1 eV on V) on a slab, with HSE06 for the band edges that are marked so", "program": "dft", "known_error": "Magnets with a gap are untested, and on ten faces of other crystals ionisation energies were on average 0.8 eV too low in r²SCAN and 0.4 eV off in HSE06, and up to 1.7 and 1.1 too low. No slab in those tests had a U."}, "notes": ["The slab was started in the crystal's magnetic order, and no other was tried at the face.", "The band edges are the crystal's own, and leave out the face's states in the gap.", "The moments are sizes, for each element's outermost atoms, however deep those lie. Each is within a sphere whose radius is about 0.4 of its atom's shortest bond, so a change in that bond at the face changes the value by that alone.", "The cut breaks 19.4 Ba–O (2.97 Å) bonds per nm², for the two new faces together.", "In the slab's middle, the orbitals that have a U started from the crystal's own filling. Near its faces they went on from a thinner slab's, which had started from that too. The free atoms were slightly shaken. The outer ions' other fillings weren't searched, and one may lie lower.", "The slab is bare and stoichiometric. A learned potential (PET-OMat) chose its cut and starting positions, from which r²SCAN+U relaxed it, with its middle held. A reconstruction may have been missed.", "The remaining notes are on the crystal's structure and ground state.", "r²SCAN+U can choose the wrong magnetic order, or give one to a crystal that really has none.", "A U can give moments to a compound with one d electron that really has none, as it does the metal SrVO₃, and VO₂, whose ions really pair."], "caution": "Some of these results are doubtful; see the notes after them.", "values": {"surface_energy_J_per_m2": 0.48, "ionisation_energy_eV": 4.78, "electron_affinity_eV": 3.06, "ionisation_energy_hse06_eV": 5.76, "electron_affinity_hse06_eV": 2.7, "gap_at_face_eV": 1.59, "filled_surface_states_above_valence_top_eV": 0.14, "tensile_surface_stress_averaged_over_directions_N_per_m": 0.0, "outer_atoms_move_out_from_slab_middle_A": {"O": 0.1}, "moment_within_spheres_of_topmost_atoms_μB": {"V": 0.67}, "their_moment_within_spheres_in_the_crystal_μB": {"V": 0.68}}, "structure": {"cell": {"a": 7.436, "b": 5.542, "c": 8.218, "beta": 107.2}, "sites": [["Ba", "2e", 0.2142, 0.25, 0.4021], ["V", "2e", 0.0715, 0.25, 0.8644], ["V", "2e", 0.5844, 0.25, 0.8175], ["V", "2e", 0.7055, 0.25, 0.2808], ["O", "2e", 0.1687, 0.25, 0.0697], ["O", "2e", 0.5668, 0.25, 0.0115], ["O", "2e", 0.819, 0.25, 0.813], ["O", "2e", 0.8271, 0.25, 0.4834], ["O", "4f", 0.1335, 0.5022, 0.7742], ["O", "4f", 0.4765, 0.003, 0.6995]], "relaxed_in": "r²SCAN+U (U = 1 eV on V)", "starting_structure": "a calculated one from the Materials Project", "slab": {"atoms": 144, "thickness_A": 23.6, "surface_cell": {"a": 5.54, "b": 14.87, "gamma": 90.0}}}, "ground_state": {"method": "r²SCAN+U", "program": "dft", "energy_above_hull_meV_per_atom": 0, "magnetic_order": "antiferromagnetic"}, "notes_on_the_results": {"notes": ["In HSE06 the crystal and the slab may have their open shells in different states, so its band edges are less sure.", "The surface stress isn't converged with thickness: a thinner slab gives 0.6 N/m.", "Another cut of this face gives 0.54 J/m²."]}, "run_times": {"this_property": ["The learned potential PET-OMat, first guess at the structure, which DFT may not use (48 atoms): 13 s on 4 vCPUs (AMD EPYC).", "The learned potential PET-OMat, screening and relaxations of candidate slabs, 4 runs: from 3.2 min (at most 96 atoms, 1 face) to 16 min (at most 200 atoms, 8 faces) on 16 vCPUs, summing to 39 min.", "r²SCAN+U relaxation in a fixed cell, 9 runs (spin-polarised): from 7.5 min (48 atoms, 32 k-points, 7 steps) to 47 min (96 atoms, 6 k-points, cell with vacuum, 9 steps) on 16 vCPUs, summing to 3.4 h.", "r²SCAN+U relaxation in a fixed cell, 3 runs (144 atoms, spin-polarised, cell with vacuum): from 58 min (6 k-points, 6 steps) to 1.7 h (8 k-points, 6 steps) on 32 vCPUs, summing to 3.7 h.", "r²SCAN+U single point, 11 runs (spin-polarised): from 38 s (48 atoms, 24 k-points) to 12 min (96 atoms, 12 k-points, cell with vacuum) on 16 vCPUs, summing to 44 min.", "r²SCAN+U single point, 5 runs (spin-polarised, cell with vacuum): from 6.8 min (96 atoms, 8 k-points) to 28 min (144 atoms, 12 k-points) on 32 vCPUs, summing to 77 min.", "r²SCAN+U single point with band energies, 3 runs (144 atoms, spin-polarised, cell with vacuum): from 40 min (8 k-points, bands at 22 k-points) to 56 min (12 k-points, bands at 14 k-points) on 32 vCPUs, summing to 2.5 h.", "r²SCAN+U single point with band energies, 2 runs (12 k-points, spin-polarised): 28 s (48 atoms, bands at 1 k-point) and 37 min (96 atoms, bands at 29 k-points, cell with vacuum) on 16 vCPUs.", "HSE06 single point with band energies (48 atoms, 12 k-points, bands at 6 k-points, spin-polarised): 14 min on 32 vCPUs (AMD EPYC).", "HSE06 single point, 3 runs (96 atoms, 3 k-points, spin-polarised, cell with vacuum): 69 min to 1.9 h each on 32 vCPUs (AMD EPYC), summing to 4.3 h.", "HSE06 single point (48 atoms, 6 k-points, spin-polarised, cell with vacuum): 40 min on 16 vCPUs (AMD EPYC).", "Together these used 481 vCPU-hours.", "These runs were for 4 cuts of its faces together."]}}